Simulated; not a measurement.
{"formula": "NbO(PO4)", "space_group": "P4/n", "property": "band gap", "method": {"name": "HSE06, without phonons or spin–orbit coupling, but for the values that name the coupling", "program": "dft"}, "notes": ["HSE06's band edges were sought on its k-mesh, at points where the ground state's bands lie at or near their edges, and where its own levels pointed to a narrower gap. So a place that symmetry doesn't fix is usually taken from those bands, and is only rough.", "Coordinates of k are in the reciprocal axes of the conventional cell."], "values": {"band_gap_eV": 4.97, "gap_type": "indirect", "valence_top_at": "R", "conduction_bottom_at": "M", "least_direct_gap_eV": 5.2, "least_direct_gap_at": "near k = (0.29, 0.01, 0.5)", "band_gap_with_spin_orbit_eV": 4.97}, "structure": {"origin_choice": 2, "cell": {"a": 6.419, "c": 4.103}, "sites": [["Nb", "2c", 0.25, 0.25, 0.2813], ["P", "2a", 0.25, 0.75, 0], ["O", "2c", 0.25, 0.25, 0.7098], ["O", "8g", 0.0561, 0.7302, 0.786]], "relaxed_in": "r²SCAN", "starting_structure": "a measured one from the Crystallography Open Database"}, "ground_state": {"method": "r²SCAN", "program": "dft", "energy_above_hull_meV_per_atom": 0, "band_gap_eV": 3.82, "magnetic_order": "none"}, "notes_on_the_results": {"notes": ["Spin–orbit coupling doesn't change the gap in r²SCAN on this structure, and so is taken not to change HSE06's."], "on_the_method": {"known_error": "In our tests on 35 oxides of early transition metals to which it gave over 4 eV, HSE06's gap was always wider than the measured one, mostly an edge of absorption, by 1.0 eV on average."}}, "run_times": {"this_property": ["HSE06 single point with band energies (14 atoms, 45 k-points, bands at 7 k-points): 16 s on 16 vCPUs (AMD EPYC).", "r²SCAN+SOC single point with band energies (14 atoms, 54 k-points, with a search for the band edges over many further k-points): 7 s on 16 vCPUs (AMD EPYC).", "Together these used 6.1 vCPU-minutes.", "Of these, the runs added for a study of the band edges with spin–orbit coupling (methods run: r²SCAN+SOC) used 1.9 vCPU-minutes.", "A calculation may also rest on runs that weren't added for it."]}}